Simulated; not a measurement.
{"formula": "NaSn(C2O4)F·H2O", "space_group": "P-1", "property": "lattice thermal conductivity", "of": {"temperature_K": 300}, "method": {"name": "the phonons' Boltzmann equation with three-phonon, four-phonon and isotope scattering, and wave-like tunnelling between branches, on forces from r²SCAN+rVV10", "program": "The DFT code, phono3py 4.13 and FourPhonon 1.3, with our own scripts for the force constants", "known_error": "In our tests near 300 K, some in PBEsol, crystals that were too anharmonic for this method or had imaginary modes came out at 0.3 to 4 times the measured value."}, "notes": ["Wavevectors q are in the reciprocal axes of the conventional cell.", "The values leave out spin–orbit coupling.", "The remaining notes are on the crystal's structure and ground state.", "The gap in r²SCAN+rVV10 is typically 20 to 30% too narrow, by our tests."], "caution": "Some of these results are doubtful; see the notes after them.", "structure": {"cell": {"a": 5.938, "b": 6.937, "c": 8.147, "alpha": 109.72, "beta": 108.01, "gamma": 97.42}, "sites": [["Na", "2i", 0.0843, 0.2576, 0.4847], ["Sn", "2i", 0.0822, 0.239, 0.9572], ["H", "2i", 0.3021, 0.7051, 0.8094], ["H", "2i", 0.369, 0.683, 0.633], ["C", "2i", 0.3711, 0.7765, 0.3585], ["C", "2i", 0.4756, 0.8154, 0.2168], ["O", "2i", 0.1432, 0.7642, 0.3197], ["O", "2i", 0.2492, 0.6235, 0.675], ["O", "2i", 0.2979, 0.1522, 0.7388], ["O", "2i", 0.322, 0.8082, 0.066], ["O", "2i", 0.4876, 0.2396, 0.5021], ["F", "2i", 0.0336, 0.0846, 0.1766]], "relaxed_in": "r²SCAN+rVV10", "starting_structure": "a measured one from the Crystallography Open Database"}, "values": {"conductivity_W_per_m_K": null}, "ground_state": {"method": "r²SCAN+rVV10", "program": "dft", "energy_above_hull_meV_per_atom": 109, "magnetic_order": "none"}, "notes_on_the_results": {"notes": ["The conductivity isn't settled, since the calculation gives its phonons a mean width of 12.1% of their frequencies, which is too wide for the method, whose limit is 8%. That width may be the method's error, since the crystal has stiff bonds, with phonons up to 3663 cm⁻¹, and where such bonds swing, as in a molecular ion, this method can overstate four-phonon scattering. Without four-phonon scattering, whose calculated rates are unsure once they are so high, the mean width would be 4.1%. The fitted force constants give no imaginary phonon.", "The solution itself came to 1.21 W/(m K), as a mean over directions. That and the figures below may be far off, and count as no values. In our tests, crystals that were too anharmonic mostly came out at 0.4 to 0.9 times their measured conductivities, but CuI at 4 times. The force constants were fitted to the forces in 142 randomly displaced supercells, with Born charges found by perturbation theory with r²SCAN.", "By direction, the solution came to 1.48 W/(m K) along a, 0.79 along b and 1.56 along c, and its principal values are 0.74, 1.19 and 1.70. The lowest lies 7° from the normal to a and c.", "The heat capacity is 2.15 MJ/(m³ K). In displacements as large as classical thermal motion's, the cubic forces are 15% of the harmonic ones. The strongest bonds set that figure, which says little of a loosely held atom. Over all the modes, most of which carry little heat, the phonons' widths are on average 12.1% of their frequencies, and would be 4.1% without four-phonon scattering. Four-phonon collisions make 35% of the scattering of those that carry the heat.", "Half of the heat is carried by phonons below 38 cm⁻¹, and nine tenths below 135, in a spectrum that reaches 3663 and whose widest gap runs from 1715 to 3410. Half is carried by free paths of over 7.6 nm, in modes that hold 0.94% of the heat capacity. Half is carried by phonons that are faster than 1.8 km/s, and half by those that live longer than 3.4 ps. These medians follow whichever modes still carry the heat, so more scattering can raise them. Those figures are of the mean over directions. In the worst one, half of the heat is carried by modes that hold 0.25% of the heat capacity, and the carriers' velocities have a median component that way of 1.1 km/s, and their lifetimes a median of 6.6 ps. In the best, those are 0.67%, 1.5 km/s and 3.1 ps.", "By frequency, in steps of 25 cm⁻¹ from zero, the shares of the heat are 26, 42, 14, 3, 3, 3, 1, 1 and 2%, with 4% above 225. By branch, counted from the lowest at each wavevector, the first 6 carry 25, 29, 21, 4, 3 and 2%, and the other 66 together 15%.", "These are the 8 modes with the largest shares of the heat on this mesh of 245 wavevectors, each with its number of equivalent wavevectors, its frequency, speed and lifetime, and their joint share: branch 2 at q = (0, 1/7, 0), ×2, 12 cm⁻¹, 1.7 km/s, 35 ps, 3.4%; branch 3 at q = (0, 0, 1/5), ×2, 38 cm⁻¹, 3.6 km/s, 5.7 ps, 2.7%; branch 3 at q = (0, 1/7, −1/5), ×2, 34 cm⁻¹, 3.4 km/s, 5.9 ps, 2.6%; branch 1 at q = (1/7, 0, −1/5), ×2, 19 cm⁻¹, 2.1 km/s, 15 ps, 2.5%; branch 3 at q = (0, 1/7, 0), ×2, 23 cm⁻¹, 3.0 km/s, 8.6 ps, 2.5%; branch 2 at q = (1/7, 0, 0), ×2, 21 cm⁻¹, 2.4 km/s, 11 ps, 2.5%; branch 1 at q = (0, 1/7, 0), ×2, 9 cm⁻¹, 1.2 km/s, 51 ps, 2.2%; branch 2 at q = (1/7, −1/7, 0), ×2, 22 cm⁻¹, 2.4 km/s, 9.4 ps, 1.8%. The modes nearest Γ also stand for the longer waves that the mesh misses, so their shares, and those of the lowest frequencies, depend on the mesh. The four-phonon rates are sampled at random, so the lifetime and share of a mode that is scattered mostly that way can be far off.", "It would be 35% higher without four-phonon scattering, the same with one isotope of each element, and the same by relaxation times, which treat every collision as resisting the flow. Tunnelling between modes gives 52% of it, or 0.63 W/(m K), which is left out of the shares of the heat above. Our own correction for the longest sound waves, which phono3py's mesh samples poorly, gives 8% of the conductivity. In grains of 100 nm, whose walls scatter every phonon, it is 1.14 W/(m K), or 94% as much. That includes 0.63 W/(m K) of tunnelling, which was calculated again with the walls' scattering added to the modes' widths. Of the heat in those grains, tunnelling aside, half is carried below 41 cm⁻¹ and nine tenths below 146, and the lowest three branches carry 72%. With tunnelling, the conductivity within such a grain is 1.41 W/(m K) along a, 0.72 along b and 1.48 along c. Tunnelling isn't calculated again for the mean values without four-phonon scattering and with one isotope of each element, but is held at 0.63 W/(m K).", "By the fitted force constants, the lowest optical mode at Γ is 52 cm⁻¹, moving the atoms mostly along a, with 68% of its kinetic energy on Sn and 19% on O; and the lowest mode of the waves that double the cell, at q = (0, 1/2, 0), is 25 cm⁻¹, with 48% of its kinetic energy on Sn and 28% on O. Under 40 cm⁻¹ the fit can be off by tens of cm⁻¹, and can hide a weak instability. A mode can be low because its atoms are heavy, so these shares needn't show which atom is held most loosely.", "At 300 K its phonons are strongly damped. Heat then also shifts their frequencies, which is left out, and can change the value by a third or more. The widths and the four-phonon share may be too high, and the conductivity too low, since the crystal has stiff bonds, with phonons up to 3663 cm⁻¹, and where such bonds swing, as in a molecular ion, this method can overstate four-phonon scattering. Hydrogen's zero-point motion is large, and its effect on the force constants is left out. In our test, r²SCAN gave LiH 1.5 times its measured conductivity, and NaH 3 times a pressed pellet's.", "A separate calculation of its harmonic spectrum, by frozen waves, found no imaginary mode at its own wavevectors.", "The remaining notes are on the crystal's structure and ground state.", "Its volume ends 6% smaller than in the measured structure from which it began."]}, "run_times": {"this_property": ["Drawing of randomly displaced supercells: 5 s on 4 vCPUs (AMD EPYC).", "r²SCAN+rVV10 single point, 144 runs: from 4 s (72 atoms, 4 k-points) to 33 s (120 atoms, 2×2×2 k-mesh) on 16 vCPUs, summing to 31 min.", "r²SCAN+rVV10 single point, 2 runs (72 atoms, 2 k-points): 26 to 27 s each on 4 vCPUs (Intel Xeon).", "r²SCAN DFPT permittivity and Born charges with their ground state (24 atoms, 36 k-points, further k-points of its own for the field's response): 50 s on 16 vCPUs (Intel Xeon).", "phono3py and FourPhonon, phonon Boltzmann transport with three-phonon scattering and randomly sampled four-phonon processes, after a fit of force constants to given forces (24 atoms, 245 three-phonon q-points): 18 min on 16 vCPUs (AMD EPYC).", "Together these used 13 vCPU-hours."]}}